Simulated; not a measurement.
{"formula": "Ba2CaAl2As4", "space_group": "C2/m", "property": "doping limits", "method": {"name": "r²SCAN+rVV10 supercells of the charged native defects, at one k-point, corrected for their size, and set against HSE06's band edges", "program": "VASP 6.6.1, with our DFT code for the band edges and the permittivity, and pydefect 0.10.1 for the correction", "known_error": "Where two crystals' limits differed by 0.75 eV or more, the one with the lower value had reached the higher measured carrier density in 26 of 26 p-type pairs, mostly against three oxides, and 36 of 47 n-type ones, and in wide gaps the limits can be too hopeful by 0.7 eV or more."}, "notes": ["A limit is the Fermi level at which the first of these native defects costs nothing, and says nothing of whether a dopant dissolves or is shallow."], "caution": "The crystal's structure or ground state is in some doubt; see the notes after the results.", "values": {"host_band_gap_eV": 0.84, "p_type_limit_above_valence_band_eV": -0.76, "n_type_limit_below_conduction_band_eV": -0.58, "growth_for_these_limits": "the best for each doping", "are_only_lower_bounds": true}, "structure": {"cell": {"a": 15.914, "b": 4.129, "c": 7.767, "beta": 109.65}, "sites": [["Ba", "4i", 0.1235, 0, 0.5445], ["Ca", "2a", 0, 0, 0], ["Al", "4i", 0.3296, 0, 0.0231], ["As", "4i", 0.2106, 0, 0.181], ["As", "4i", 0.475, 0, 0.2502]], "relaxed_in": "r²SCAN+rVV10", "starting_structure": "a calculated one from the Alexandria database"}, "ground_state": {"method": "r²SCAN+rVV10", "program": "our DFT code", "energy_above_hull_meV_per_atom": 5, "magnetic_order": "none"}, "notes_on_the_results": {"notes": ["The limits are from vacancies of Ba, Ca, Al and As; interstitial Ba, Ca, Al and As; the antisites As on Ba, As on Ca, As on Al, Ba on As, Ca on As, Al on Ba, Al on Ca, Ca on Al and Al on As. Net charges are in brackets, with any spin. With its electrons paired, each is taken at its usual charges, or, if it has none, at growing charges of both signs, up to one that is too great for it, and beyond 4 only as far as its ions' full charges lead. Unpaired electrons are tried where one of those states has a level for them. A listed state needn't be the defect's stable one anywhere in the gap, and at a high charge may include carriers that the host traps beside it. The supercell has 54 atoms, and its images lie 11.0 Å apart. There, at one mean-value k-point, away from Γ, VASP relaxed 124 defect structures with PBEsol, and then, with r²SCAN+rVV10, each defect's best at each charge that it held. A relaxation stops, often at its first step in the second functional, once it is predicted to gain under 4 meV more in the first or 8 meV in the second, and that gain is counted. One that runs out of steps may have up to 50 meV left. The size correction (after Kumagai and Oba) uses a static permittivity of 15.1 to 17.9 by axis.", "Aligned by the mean electrostatic potential, HSE06's valence-band top lies 0.21 eV below r²SCAN+rVV10's, and its conduction-band bottom 0.09 eV above r²SCAN+rVV10's, whose gap is 0.53 eV with the supercell's settings. The chemical potentials are bounded by the crystal's competing phases, calculated in our DFT code with r²SCAN+rVV10 at 0 K. Any lower form of its own formula is ignored. These energies put the crystal 5 meV per atom above its competing phases of other formulas, which is within the functional's error, so it is taken as level with them, which narrows the chemical potentials' range or fixes them.", "p-type limit: −0.76 eV, counted from the valence-band top into the gap, and so inside the band. Only with the Fermi level there would interstitial As (3+) and interstitial Al (3+) cost nothing. This is with chemical potentials, counted from the elements at 0 K, of −2.36 eV for Ba, −2.26 eV for Ca, −1.11 eV for Al and −0.35 eV for As, in equilibrium with solid Ba₃Al₂As₄ from the Materials Project, solid Ca₃Al₂As₄ (structure by analogy) and solid Ca₅Al₂As₆ (structure by analogy). The limit depends on how stable solid Ca₃Al₂As₄ and solid Ca₅Al₂As₆ really are, for which only a predicted structure was used.", "In that growth, with the Fermi level at the valence-band top, the formation energies, in the order in which the donors would pin it, are 2.28 eV for interstitial As (3+), 2.28 eV for interstitial Al (3+), 0.99 eV for Al on Ca (+), 2.55 eV for interstitial Ca (2+), 1.28 eV for the As vacancy (+), 2.59 eV for interstitial As (2+, spin 1/2), 2.60 eV for interstitial Al (2+, spin 1/2), 4.06 eV for Ca on As (3+), 4.16 eV for Ba on As (3+), 1.60 eV for As on Ca (+), 3.54 eV for interstitial Ba (2+), 1.93 eV for Al on Ba (+), 1.98 eV for interstitial As (+), 4.60 eV for Ca on As (2+, spin 1/2), 4.82 eV for Ba on As (2+, spin 1/2), 3.72 eV for interstitial Ca (+, spin 1/2), 4.46 eV for interstitial Ba (+, spin 1/2), 5.35 eV for Ca on As (+) and 5.58 eV for Ba on As (+). Where a defect costs more at a greater charge, by these energies it never takes that charge with the Fermi level in the gap. Interstitial As (3+) has 2 As at 2.39 to 2.51 Å and 1 Al at 2.46 Å, and one Al atom has moved 1.5 Å away from it.", "n-type limit: −0.58 eV, counted from the conduction-band bottom into the gap, and so inside the band. Only with the Fermi level there would the Ba vacancy (2−) and the Al vacancy (3−) cost nothing. This is with chemical potentials, counted from the elements at 0 K, of −1.73 eV for Ba, −1.63 eV for Ca, 0.00 eV for Al and −1.37 eV for As, in equilibrium with elemental Al, solid Ba₃Al₂As₄ from the Materials Project and solid Ca₃Al₂As₄ (structure by analogy).", "In that growth, with the Fermi level at the conduction-band bottom, the formation energies, in the order in which the acceptors would pin it, are 1.16 eV for the Ba vacancy (2−), 1.73 eV for the Al vacancy (3−), 1.64 eV for the Al vacancy (2−, spin 1/2), 1.66 eV for Al on As (2−), 1.03 eV for Ca on Al (−), 4.37 eV for the As vacancy (4−, spin 1/2), 3.39 eV for the As vacancy (3−), 2.28 eV for the Ca vacancy (2−), 3.70 eV for As on Ba (3−), 2.75 eV for the As vacancy (2−, spin 1/2), 4.48 eV for interstitial As (3−), 1.52 eV for Al on As (−, spin 1/2), 3.35 eV for As on Ba (2−, spin 1/2), 2.15 eV for the As vacancy (−), 6.89 eV for Ca on As (3−), 7.31 eV for Ba on As (3−), 2.63 eV for As on Ba (−), 2.76 eV for interstitial As (−), 6.23 eV for Ba on As (2−, spin 1/2), 3.86 eV for As on Ca (−), 5.01 eV for Ca on As (−) and 5.22 eV for Ba on As (−, spin 1). Where a defect costs more at a greater charge, by these energies it never takes that charge with the Fermi level in the gap. Around the Ba vacancy (2−), its 7 nearest As (at first 3.31 to 3.54 Å away) move about 0.05 Å outwards, its nearest Ba (at first 3.75 Å away) moves about 0.4 Å inwards, its 2 nearest Al (at first 3.80 Å away) move about 0.05 Å inwards, and its nearest Ca (at first 4.02 Å away) moves about 0.1 Å inwards.", "The As vacancy (3+), the As vacancy (2+), As on Ba (+), As on Ca (3+), As on Ca (2+), As on Al (2+), As on Al (+), Ba on As (5+), Ba on As (4+), Ca on As (5+) and Ca on As (4+) are left out, since each doesn't hold that charge here, and takes electrons from the valence band or from distant atoms. Interstitial As (2−), As on Ba (5−), As on Ba (4−), As on Ca (3−), As on Ca (2−) and Ca on As (2−) are left out, since each doesn't hold that charge here, and gives electrons to the conduction band or to distant atoms. Whether a defect holds a charge was tested only in PBEsol or r²SCAN, so a state that is left out might be held with the Fermi level between r²SCAN's band edge and HSE06's. Both limits lie beyond r²SCAN's own band edges, so such a state could pin the Fermi level sooner. A hole or an electron in a wide orbital that is made of a band's own states is taken to move with that band's edge from r²SCAN to HSE06. The formation energies above include that change, which is 0.42 eV for interstitial As (+), 0.09 eV for interstitial Ca (+, spin 1/2), 0.19 eV for Ba on As (3−), 0.09 eV for Ba on As (2−, spin 1/2) and 0.19 eV for Ca on As (−). Far inside a band, a charge state that wasn't calculated can form first. So may one that the defect doesn't hold at the band's edge. Such a limit can therefore be too hopeful, by up to about 1 eV.", "A separate study of the Al vacancy found a state at a charge of +3 that isn't counted here. In the same growth it would put the p-type limit at −0.57 eV, so the one that is given may be too hopeful.", "The remaining notes are on the crystal's structure and ground state.", "At its size, the gap in r²SCAN+rVV10 is typically 20 to 40% too narrow, by our tests, and can be under half the real one."]}, "run_times": {"this_property": ["Our DFT code, r²SCAN single point, 2 runs (9 atoms): 9 s (48 k-points) and 16 s (160 k-points) on 4 vCPUs (AMD EPYC).", "Our DFT code, r²SCAN single point with band energies (9 atoms, 96 k-points, bands at 178 k-points): 15 s on 16 vCPUs (AMD EPYC).", "Our DFT code, r²SCAN single point with band energies, 2 runs (9 atoms, 96 k-points): 19 s (bands at 32 k-points) and 19 s (bands at 26 k-points) on 4 vCPUs (AMD EPYC).", "Our DFT code, HSE06 single point with band energies (9 atoms, 80 k-points, bands at 2 k-points): 2.4 min on 16 vCPUs (AMD EPYC).", "Our DFT code, r²SCAN single point with band energies (9 atoms, 80 k-points, bands at 4 k-points): 10 s on 4 vCPUs (AMD EPYC).", "Our DFT code, r²SCAN DFPT Γ-point phonons, permittivity and Born charges with their ground state (9 atoms, 160 k-points, further k-points of its own for the field's response): 95 s on 16 vCPUs (AMD EPYC).", "pydefect, finite-size charge corrections, 166 runs: 2 to 4 s each on 4 vCPUs, summing to 5.8 min.", "Its runs, timed or not, include those on the perfect crystal, and any on an element, but not those behind its hull of competing phases."]}}